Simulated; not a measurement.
{"subject": "a clean grain boundary", "material": "Ru (hcp)", "boundary": "(33-62)[1-100] symmetric tilt boundary", "method": "Plane-wave PAW DFT in our DFT code, at 0 K, without vibrations or spin–orbit coupling. The cell is a periodic bicrystal of 108 atoms, with two equivalent boundaries about 12 Å apart. r²SCAN relaxed its atoms (to 0.01 eV/Å, from a shaken start in place of the program's test for saddles) and its third vector, with the other two held at r²SCAN's bulk lattice. The boundary's energy is the bicrystal's excess over the perfect crystal, on the same k-points in the plane. The work of separation is the energy to part one boundary into two faces in the same repeat, so it has no plastic work and no larger reconstruction. The faces are as the cut leaves them, and may keep part of the boundary. r²SCAN relaxed the faces on a coarser mesh, and their energy is on the bicrystal's. The values in PBEsol and RPBE are single points on r²SCAN's structures, scaled evenly to each method's own bulk volume. The bicrystal's mesh has 60 k-points, a Gaussian smearing of 0.15 eV is extrapolated to none, and the smooth cutoff's middle is 450 eV in r²SCAN, 450 eV in PBEsol and 450 eV in RPBE. The search for lower electronic states was on for these energies.", "search": "Potentials only proposed the structures. 1,551 trials, many with annealing, varied the grains' slide and the boundary's number of atoms, in repeats of up to 2 coincidence cells. Most ran on the learned potential NEP89, and the learned potential PET-MAD ranked the best. The first two searches, which were independent, ended on the same energy. r²SCAN relaxed 4 candidates, and this is the lowest that ended soundly, or the simplest within 0.003 J/m² plus 0.7% of it. The cut is the weakest that the potential found among 109 flat and wavy ones, with the two weakest compared in r²SCAN.", "lab_check": "This sort missed its lab check, of clean boundaries in metals. The median of three of our higher-energy boundaries stood for a polycrystal. The energies were measured hot, and ours are at 0 K. Works of separation are unchecked.", "our_tests": "These are of samples from all our crystals. Of 62 boundaries searched again, about three times as long and from other seeds, 4 fell by 3 to 5% in energy and no other by over 1%. In 30, grains 1.7 times as thick changed the energy by 1.3% on average (at most 6.5%), and the excess volume by 0.03 Å (10% of its mean). Relaxing 13 again, with no symmetry and the program's own tolerances and test for saddles, left 12 within 0.5%, while one grain of the other transformed. On six, VASP's r²SCAN was within 3% of our DFT code's in the work of separation, and in the energy within 4%, or 0.003 J/m² for a twin of 0.02.", "geometry": {"relation": "The upper grain is the lower one turned by 180° about the boundary's normal.", "disorientation_deg": 24, "lower_grain's_directions": {"x": "[1-100]", "y": "[11-2-9]"}, "r²SCAN_lattice_constants_A": [2.704, 2.704, 4.262], "in_series": ["symmetric tilt about [1-100], at 156° (the tilt angle, which is 0° on (0001))", "twins by 180° about the boundary's normal"]}, "boundary_energy_J_m2": {"r²SCAN": 1.936, "PBEsol": 2.047, "RPBE": 1.756}, "work_of_separation_J_m2": {"r²SCAN": 5.23, "PBEsol": 5.66, "RPBE": 4.43}, "agreement": "The methods agree on the sign of the boundary's energy, and span 15% of r²SCAN's value. The methods agree on the sign of the work of separation, and span 24% of r²SCAN's value.", "r²SCAN_form": {"about": "A bond joins atoms within 3.24 Å. An atom is disturbed if its nearest shells, of twelve or more atoms, lie, as a root mean square, over a tenth of the shortest bond from their places in either grain. A hole's radius is the distance from its middle to the nearest nucleus. Counts are for one boundary.", "excess_volume_A3_per_A2": 0.29, "repeat_in_coincidence_cells": 1, "repeat's_area_A2": 61.2, "the_boundary's_plane_is": "a glide plane", "disturbed_atoms_per_nm2": 32.7, "net_bonds_missing_per_nm2": 22.9, "bonds_cut_in_separation_per_nm2": 39.2, "shortest_distances_A": {"bicrystal": {"Ru–Ru": 2.44}, "bulk": {"Ru–Ru": 2.64}}, "roomiest_hole's_radius_A": {"bicrystal": 2.03, "bulk": 1.89}}, "r²SCAN_sites": {"about": "The 7 most disturbed of the boundary's unlike sites, and then the bulk's.", "columns": ["element", "height_over_the_boundary_A", "in_each_repeat", "bonds", "shortest_bond_A", "mean_bond_A", "voronoi_volume_A3", "bader_charge_e"], "rows": [["Ru", 0.6, 4, 10, 2.44, 2.6, 13.6, -0.03], ["Ru", 1.12, 4, 9, 2.6, 2.71, 16.2, 0.0], ["Ru", 0.68, 4, 12, 2.62, 2.72, 14.3, -0.01], ["Ru", 1.83, 4, 11, 2.44, 2.63, 13.5, -0.02], ["Ru", 2.5, 4, 11, 2.62, 2.68, 14.5, 0.02], ["Ru", 2.12, 4, 12, 2.56, 2.68, 13.5, 0.02], ["Ru", 3.09, 4, 12, 2.55, 2.67, 13.3, -0.02], ["Ru", "bulk", null, 12, 2.64, 2.67, 13.5, 0.0]]}, "r²SCAN_other_forms": [{"repeat_in_coincidence_cells": 2, "boundary_energy_J_m2": 2.065, "excess_volume_A3_per_A2": 0.3}, {"repeat_in_coincidence_cells": 1, "boundary_energy_J_m2": 2.085, "excess_volume_A3_per_A2": 0.2}], "r²SCAN_structure": {"about": "The relaxed bicrystal, in Cartesian Å. One boundary lies at z = 12.20, and the other at about 0.", "cell": [[4.684, 0.0, 0.0], [0.0, 13.07, 0.0], [0.0, 0.0, 24.397]], "atoms": ["Ru 4.04 10.83 0.60", "Ru 2.99 4.30 0.60", "Ru 0.87 8.70 0.68", "Ru 1.47 2.17 0.68", "Ru 3.10 0.15 1.12", "Ru 3.92 6.68 1.12", "Ru 1.63 11.05 1.83", "Ru 0.71 4.52 1.83", "Ru 3.17 8.96 2.12", "Ru 3.85 2.42 2.12", "Ru 0.77 0.38 2.50", "Ru 1.57 6.91 2.50", "Ru 3.08 4.82 3.09", "Ru 3.95 11.35 3.09", "Ru 0.81 9.23 3.45", "Ru 1.53 2.69 3.45", "Ru 3.91 7.17 3.85", "Ru 3.11 0.64 3.85", "Ru 0.76 5.08 4.38", "Ru 1.59 11.62 4.38", "Ru 3.88 2.98 4.77", "Ru 3.14 9.52 4.77", "Ru 1.57 7.43 5.18", "Ru 0.77 0.90 5.18", "Ru 3.11 5.36 5.69", "Ru 3.91 11.89 5.69", "Ru 1.54 3.27 6.10", "Ru 0.80 9.80 6.10", "Ru 3.11 1.18 6.51", "Ru 3.91 7.71 6.51", "Ru 0.77 5.64 7.02", "Ru 1.57 12.17 7.02", "Ru 3.14 10.09 7.43", "Ru 3.88 3.55 7.43", "Ru 1.59 7.99 7.82", "Ru 0.76 1.45 7.82", "Ru 3.11 5.90 8.35", "Ru 3.91 12.43 8.35", "Ru 0.81 10.38 8.75", "Ru 1.53 3.84 8.75", "Ru 3.95 8.25 9.11", "Ru 3.08 1.72 9.11", "Ru 1.57 12.69 9.70", "Ru 0.77 6.16 9.70", "Ru 3.85 4.11 10.08", "Ru 3.17 10.65 10.08", "Ru 1.63 8.55 10.37", "Ru 0.71 2.02 10.37", "Ru 3.10 6.39 11.08", "Ru 3.92 12.92 11.08", "Ru 1.47 4.37 11.51", "Ru 0.87 10.90 11.51", "Ru 4.04 8.77 11.60", "Ru 2.99 2.24 11.60", "Ru 1.69 8.77 12.80", "Ru 0.65 2.24 12.80", "Ru 3.81 4.37 12.88", "Ru 3.21 10.90 12.88", "Ru 1.58 12.92 13.32", "Ru 0.76 6.39 13.32", "Ru 3.06 2.02 14.03", "Ru 3.97 8.55 14.03", "Ru 1.51 4.11 14.31", "Ru 0.83 10.65 14.31", "Ru 3.91 12.69 14.70", "Ru 3.12 6.16 14.70", "Ru 1.60 8.25 15.29", "Ru 0.74 1.72 15.29", "Ru 3.88 3.84 15.65", "Ru 3.15 10.38 15.65", "Ru 0.77 5.90 16.05", "Ru 1.57 12.43 16.05", "Ru 3.93 7.99 16.58", "Ru 3.10 1.45 16.58", "Ru 0.80 10.09 16.97", "Ru 1.54 3.55 16.97", "Ru 3.12 5.64 17.37", "Ru 3.91 12.17 17.37", "Ru 1.57 7.71 17.88", "Ru 0.77 1.18 17.88", "Ru 3.14 9.80 18.30", "Ru 3.88 3.27 18.30", "Ru 1.57 11.89 18.71", "Ru 0.77 5.36 18.71", "Ru 3.91 7.43 19.22", "Ru 3.12 0.90 19.22", "Ru 1.54 2.98 19.62", "Ru 0.80 9.52 19.62", "Ru 3.10 5.08 20.02", "Ru 3.93 11.62 20.02", "Ru 1.57 7.17 20.55", "Ru 0.77 0.64 20.55", "Ru 3.88 2.69 20.95", "Ru 3.15 9.23 20.95", "Ru 0.74 4.82 21.31", "Ru 1.60 11.35 21.31", "Ru 3.12 0.38 21.90", "Ru 3.91 6.91 21.90", "Ru 0.83 8.96 22.28", "Ru 1.51 2.42 22.28", "Ru 3.06 4.52 22.57", "Ru 3.97 11.05 22.57", "Ru 1.58 6.68 23.28", "Ru 0.76 0.15 23.28", "Ru 3.21 8.70 23.71", "Ru 3.81 2.17 23.71", "Ru 0.65 4.30 23.80", "Ru 1.69 10.83 23.80"]}, "notes_on_the_results": {"doubts": ["In r²SCAN the cleaved cell is spin-polarised."]}, "run_times": ["search for the boundary's low forms, on the learned potential NEP89 (in LAMMPS) and the learned potential PET-MAD, 2 runs: 562 to 1,141 s each on 16 vCPUs (AMD EPYC).", "r²SCAN relaxation of the bulk, in our DFT code (2 atoms): 21 s on 16 vCPUs (AMD EPYC).", "r²SCAN relaxation of one form of the boundary, with single points of it and of the perfect crystal, in our DFT code, 3 runs (104 to 108 atoms): 447 to 1,013 s each on 16 vCPUs (AMD EPYC).", "r²SCAN relaxation of one form of the boundary, with single points of it and of the perfect crystal, in our DFT code (218 atoms): 1,253 s on 32 vCPUs (AMD EPYC).", "r²SCAN single points of the bicrystal and the perfect crystal, in our DFT code, 3 runs (106 to 218 atoms): 701 to 4,507 s each on 32 vCPUs (AMD EPYC).", "search for the weakest cut, on the learned potential PET-MAD (108 atoms): 100 s on 16 vCPUs (AMD EPYC).", "r²SCAN relaxation and single point of the cleaved cell, in our DFT code, 2 runs (108 atoms): 7,493 to 8,501 s each on 32 vCPUs (AMD EPYC, Intel Xeon).", "PBEsol relaxation of the bulk, in our DFT code (2 atoms): 17 s on 16 vCPUs (AMD EPYC).", "PBEsol single points of the bicrystal and the perfect crystal, in our DFT code (108 atoms): 583 s on 16 vCPUs (AMD EPYC).", "PBEsol single point of the cleaved cell, in our DFT code (108 atoms): 364 s on 32 vCPUs (AMD EPYC).", "RPBE relaxation of the bulk, in our DFT code (2 atoms): 17 s on 16 vCPUs (AMD EPYC).", "RPBE single points of the bicrystal and the perfect crystal, in our DFT code (108 atoms): 464 s on 16 vCPUs (AMD EPYC).", "RPBE single point of the cleaved cell, in our DFT code (108 atoms): 479 s on 32 vCPUs (AMD EPYC).", "r²SCAN single points of the bicrystal and the perfect crystal, in our DFT code, in which at least one calculation stopped for want of memory: 3,290 s on 32 vCPUs (Intel Xeon)."]}